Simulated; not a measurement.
{"formula": "BeSe", "space_group": "F-43m", "property": "second-order optical susceptibility", "method": {"name": "r²SCAN perturbation theory to third order, for the electrons at low frequency with the ions held", "program": "The DFT code, with our own scripts for the figures over directions", "known_error": "In our tests on 17 crystals with gaps over 1.5 eV in r²SCAN, a main entry was typically 15% from the one measured with infrared light and at worst 3 times it, in NaNO₂, and small entries were far rougher."}, "notes": ["The response has local fields but no excitons, and keeps r²SCAN's own gap, which is about 3.4 eV on its k-mesh, though a mesh can miss the band edges.", "d is half of χ⁽²⁾, in Voigt's notation with x, y and z along a, b and c. Symmetry, and Kleinman's at low frequency, gives the entries that aren't listed, and all change sign in the inverted crystal.", "A powder's d is Kurtz and Perry's root mean square over orientations, which ignores phase matching. The largest d is a size, without its sign.", "A direction in square brackets is a lattice vector's.", "The remaining notes are on the crystal's structure and ground state.", "The gap in r²SCAN is typically 20 to 30% too narrow, by our tests."], "values": {"powder_d_pm_per_V": 2.95, "largest_d_with_pump_and_harmonic_polarised_alike_pm_per_V": 4.03, "light_polarised_for_that_d": "along [111]", "d_pm_per_V": {"d14": 3.49}, "refractive_index": 2.36, "miller_ratio_pm_per_V": 0.031}, "structure": {"cell": {"a": 5.163}, "sites": [["Be", "4a", 0, 0, 0], ["Se", "4c", 0.25, 0.25, 0.25]], "relaxed_in": "r²SCAN", "starting_structure": "a calculated one from the Materials Project"}, "ground_state": {"method": "r²SCAN", "program": "dft", "energy_above_hull_meV_per_atom": 0, "magnetic_order": "none"}, "notes_on_the_results": {"notes": ["Miller's ratio is the powder's d over the cube of the mean linear susceptibility. The run bounds its own numerical error at 0.01 pm/V in an entry of d."]}, "run_times": {"this_property": ["r²SCAN DFPT Raman tensors and χ⁽²⁾ with their ground state (2 atoms, 5×5×5 k-mesh, 10×10×10 k-mesh for the field's response in a reduced basis): 56 s on one H100 GPU."]}}